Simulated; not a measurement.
{"formula": "Cs2AgCuCl4", "space_group": "Fddd", "property": "effective masses", "method": {"name": "r²SCAN+rVV10 without spin–orbit coupling or phonons, as the bare bands' conductivity masses, averaged over each edge's carriers at 300 K", "program": "The DFT code and BoltzTraP2 26.3.1", "known_error": "We have no test on bands as narrow as its holes', whose masses depend strongly on the functional, and whose real carriers often hop as small polarons, while in our tests the electrons' masses of 12 semiconductors were 8% off HSE06's."}, "notes": ["A carrier's mass is the harmonic mean over directions.", "The distance to the next band is the least at one k-point, among the states within 0.1 eV of the edge.", "A density-of-states mass gives the effective density of states at 300 K, and can lie under the conductivity mass where a band isn't parabolic.", "Values are capped at 50 mₑ. A heavier mass is only rough, and the interpolation's noise can make it far too light.", "Coordinates of k are in the reciprocal axes of the conventional cell.", "The remaining notes are on the crystal's structure and ground state.", "r²SCAN binds monovalent Cu in halides too weakly against divalent Cu and the metal, by 0.3 to 0.5 eV for each Cu atom in our tests against measurement. So it makes the real CuCl, CuBr and CuI unstable, and halides with less Cu too stable.", "r²SCAN+rVV10 puts Cu's and Ag's filled d levels too high, so such a compound's gap is typically 1 to 2 eV too narrow, and can close."], "values": {"electron_mass_mₑ": 0.44, "electron_masses_by_direction_mₑ": {"along a": 0.43, "along b": 0.43, "along c": 0.48}, "electron_density_of_states_mass_mₑ": 0.44, "effective_density_of_conduction_states_at_300_K_per_cm3": 7.2e+18, "conduction_bottom_at": "Γ", "distance_to_the_next_conduction_band_eV": 0.72, "hole_mass_mₑ": 26, "hole_masses_by_direction_mₑ": {"along a": 10, "along b": "over 50", "along c": "over 50"}, "hole_density_of_states_mass_mₑ": 21, "effective_density_of_valence_states_at_300_K_per_cm3": 2.4e+21, "valence_top_at": "near k = (0.6, 0, 0)", "distance_to_the_next_valence_band_eV": 0.0}, "structure": {"origin_choice": 2, "cell": {"a": 5.609, "b": 13.975, "c": 24.323}, "sites": [["Cs", "16g", 0.125, 0.125, 0.3007], ["Ag", "8a", 0.125, 0.125, 0.125], ["Cu", "8b", 0.125, 0.125, 0.625], ["Cl", "32h", 0.0991, 0.2679, 0.819]], "relaxed_in": "r²SCAN+rVV10", "starting_structure": "a calculated one from the Alexandria database"}, "ground_state": {"method": "r²SCAN+rVV10", "program": "dft", "energy_above_hull_meV_per_atom": 47, "magnetic_order": "none"}, "notes_on_the_results": {"notes": ["Holes, whose edge lies at a point near k = (0.6, 0, 0): 10.5 mₑ along a, 60 along b and 510 along c, with a harmonic mean of 26.4. Their density-of-states mass, with all bands and valleys, is 20.6 mₑ. At the edge's own wavevector, the next band lies 0.01 eV lower. Among the states within 0.1 eV of the edge, that vertical distance falls to zero."]}, "run_times": {"this_property": ["r²SCAN+rVV10 single point with band energies, 5 runs (16 atoms, 20 k-points): from 11 s (bands at 40 k-points) to 46 s (bands at 320 k-points) on 16 vCPUs (Intel Xeon), summing to 2.5 min.", "r²SCAN+rVV10 single point with band energies (16 atoms, 20 k-points, bands at 1 k-point): 14 s on 4 vCPUs (Intel Xeon).", "BoltzTraP2, band interpolation and Boltzmann transport (16 atoms, 12 bands, 177 irreducible k-points): 5 s on 4 vCPUs (Intel Xeon).", "Together these used 42 vCPU-minutes."]}}